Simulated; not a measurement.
{"formula": "Na2WO4", "space_group": "Fd-3m", "property": "quasiparticle band gap", "method": {"name": "G₀W₀ from r²SCAN, without phonons or spin–orbit coupling, but for the values that name the coupling", "program": "dft", "known_error": "In our tests on 47 oxides of early transition metals, G₀W₀ from r²SCAN was nearly always too wide: by 0.3 eV on average against ten band gaps, and by 1.2 against 37 edges of absorption. With Ti, V or Cr that is probably partly because our basis is incomplete."}, "notes": ["For the gap with spin–orbit coupling, each band edge is moved as the coupling moves it in r²SCAN.", "Excitons absorb light below this gap: by some tens of meV in a covalent semiconductor, by up to several tenths of an eV in an oxide, and by 1 to 4 eV where molecular ions or separate groups, such as NO₂⁻ or VO₄³⁻, hold them.", "The DFT code gives the quasiparticle levels, and our own scripts extrapolate them in plane waves and k-points and interpolate them onto a denser mesh of k-points.", "Coordinates of k are in the reciprocal axes of the conventional cell."], "caution": "Some of these results are doubtful; see the notes after them.", "values": {"band_gap_eV": 7.87, "gap_type": "direct, or nearly so", "valence_top_at": "Γ", "conduction_bottom_at": "Γ", "least_direct_gap_eV": 7.87, "numerical_error_eV": 0.1, "quasiparticle_weight_at_valence_top": 0.77, "quasiparticle_weight_at_conduction_bottom": 0.86, "gap_between_the_same_states_in_r²SCAN_eV": 5.81, "gap_between_the_same_states_with_bare_exchange_eV": 14.9, "band_gap_with_spin_orbit_eV": 7.85, "least_direct_gap_with_spin_orbit_eV": 7.85}, "structure": {"origin_choice": 2, "cell": {"a": 9.089}, "sites": [["Na", "16c", 0, 0, 0], ["W", "8b", 0.375, 0.375, 0.375], ["O", "32e", 0.2617, 0.2617, 0.2617]], "relaxed_in": "r²SCAN", "starting_structure": "a measured one from the Crystallography Open Database"}, "ground_state": {"method": "r²SCAN", "program": "dft", "energy_above_hull_meV_per_atom": 0, "band_gap_eV": 5.71, "band_gap_with_spin_orbit_eV": 5.68, "magnetic_order": "none"}, "notes_on_the_results": {"notes": ["Other k-points, in another valley or along a flat band, lie so near an edge in energy that whether the gap is direct is too close to tell. Taken at face value, the valence band is 0.04 eV lower at a point near k = (0.29, 0.29, 0) than at Γ.", "In r²SCAN the conduction-band bottom lies elsewhere, at a point near k = (0.59, 0, 0). G₀W₀ puts the band there 0.48 eV above its own bottom.", "On 27 k-points, with the screening and the empty bands cut off at 100 eV, G₀W₀'s gap is an unconverged 7.29 eV. Extrapolating the mesh, from 16 and 27 points, changes that by 0.00 eV. Extrapolating the basis, by runs with harder PAW files and cutoffs of up to 260 eV on a coarser mesh, and by a remainder that is fitted to higher cutoffs in small cells, changes it by +0.59 eV. The numerical error is about ±0.10 eV, mostly from the basis.", "Leaving out phonons usually makes so wide a gap wider than the real one, but G₀W₀ itself can fall short here, and the two errors then partly cancel: against measured gaps with the phonons' narrowing removed, G₀W₀ from r²SCAN was 0.3 eV too narrow in MgO and 0.9 in LiF.", "The remaining notes are on the crystal's structure and ground state.", "Learned potentials relaxed some other structures of this formula and put them higher, and DFT didn't calculate them, so one may still be lower."]}, "run_times": {"this_property": ["G₀W₀@r²SCAN quasiparticle energies with their ground state, 6 runs (14 atoms): from 12 s (4 k-points, 482 bands, 100 eV screening cutoff) to 96 s (4 k-points, 1,857 bands, 260 eV screening cutoff) on 4 vCPUs (Intel Xeon), summing to 3.5 min.", "r²SCAN single point with band energies, 2 runs (14 atoms, 4×4×4 k-mesh): 8 s (bands at 3 k-points) and 15 s (bands at 2 k-points) on 4 vCPUs (Intel Xeon).", "r²SCAN+SOC single point with band energies (14 atoms, 4×4×4 k-mesh, with a search for the band edges over many further k-points): 5 s on 16 vCPUs (AMD EPYC).", "Together these used 17 vCPU-minutes."]}}